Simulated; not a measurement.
{"material": "A free film of tetragonal (P4₂/nmc) Hf0.5Zr0.5O2 with (101) faces, 3 layers of cations thick, with its lattice free, bare", "series": ["A free film of tetragonal (P4₂/nmc) Hf0.5Zr0.5O2 with (101) faces, 3 layers of cations thick, bare. What changes is the strain.", "A free film of tetragonal (P4₂/nmc) Hf0.5Zr0.5O2 with (101) faces, with its lattice free, bare. What changes is the thickness.", "A free film of a compound in the phase tetragonal (P4₂/nmc) with (101) faces, 3 layers of cations thick, with its lattice free, bare. What changes is the compound.", "A free film of Hf0.5Zr0.5O2 with faces that come from the fluorite cube's {111}, 3 layers of cations thick, with its lattice free, bare. What changes is the phase and its face."], "method": "Plane-wave PAW DFT in VASP 6.6.1, with static nuclei and a 600 eV cutoff, on a neutral periodic film of Hf6Zr6O24 with 14 Å of vacuum and a dipole correction. It was cut from the crystal's r²SCAN+rVV10 structure (indexed on a cell of 3.580, 3.580 and 5.181 Å at 90.0°, 90.0° and 90.0°), with a face of 7.159 × 7.243 Å at 60.4°. Hf and Zr fill alternate planes, which cross the film. Energies are on a 1×2 k-mesh that is shifted off Γ. Levels are on a 2×2 one with Γ, which can miss a band's edge, and so are HSE06's energies, as differences from r²SCAN+rVV10's. One-shot HSE06 is HSE06's energy and levels on r²SCAN+rVV10's orbitals, without self-consistency. There is no vibrational energy, substrate or electrode. It began as the film that was found at that lattice with the help of the learned potential PET-MAD, whose search is in its own record, and r²SCAN+rVV10 then relaxed its atoms and its face's cell, with steps from PET-MAD. Areas are those before that, and its bonds are compared with the crystal's with that strain undone. That ended out of its phase, so it also freed 1 other form from that lattice. This one keeps the phase, and came from another start than the first. The energy gained by freeing the lattice counts from the lower of that start and the first. Every atom was free, with no symmetry. The other functionals' values are single points on that structure and on its crystal's. By our own marks, a film keeps its phase if at most a twentieth of its middle layers' bonds break, as few are new, and as vectors they lie within 0.3 Å of the crystal's on average, and keep 40% of the differences between their lengths. A bond that moves by over 1.2 Å counts as broken.", "known_errors": ["r²SCAN+rVV10's bare surface energies, as means over Wulff shapes, against 17 measured on oxides, nearly all by calorimetry on powders: 28% off on average (our mark is 25%), and 7 are too large in size; the changes between them are 79% off (mark 50%), and 37 of 49 go the right way. This missed our marks. The measurements disagree too: monoclinic ZrO2 has 3.45 J/m² by its heat of solution (Radha et al., 2009), and 1.93 by that of adsorbing water (Drazin and Castro, 2015).", "r²SCAN+rVV10's shifts of the outer atoms, against 18 from diffraction on TiO2, Al2O3, MgO and ZnO: 64% off on average (our mark is 40%), and 12 are too large in size; 16 of 18 have the right sign. This missed our marks.", "The crystals' ionisation energies in HSE06, one-shot or self-consistent, against 9 from photoemission on oxides and GaN: 7% off on average (our mark is 10%), and 3 are too large in size; the changes between them are 71% off (mark 50%), and 24 of 27 go the right way. This missed our marks.", "A search with twice the effort, from another seed, found a lower form, by over 0.02 J/m², in 0 of 40 bare films that keep their phase. The largest gain was 0.00 J/m², or 0% of their mean surface energy.", "The records give the forms so found, but a film with no such start may have missed as much.", "In PBEsol, Quantum ESPRESSO's energies for each area differ from VASP's by 1.1% on average, in 82 of our bare films.", "On average over the 306 of our bare Hf0.5Zr0.5O2 films that had both, one-shot HSE06 differs from self-consistent HSE06 by 0.2% in the energy for each area, +0.05 eV (+0.6%) in the ionisation energy and +0.13 eV (+2.4%) in the gap."], "doubts": ["Some of these results are doubtful; see the notes after them."], "thickness_at_the_crystal's_density_nm": 0.88, "energies": {"about": "The film's energy over that of its crystal, for the area of its two faces, so it's their mean.", "excess_energy_J_per_m2": {"r²SCAN+rVV10": 1.199, "r²SCAN": 1.001, "PBEsol": 0.915, "LDA": 1.071, "one-shot HSE06": 0.879, "HSE06": 0.879, "spread_as_percent_of_the_main_value": 27}, "the_compound's_usual_phase": "monoclinic (P2₁/c)", "the_film's_energy_over_that_phase's_crystal_meV_per_cation": {"r²SCAN+rVV10": 657.0, "r²SCAN": 583.4, "PBEsol": 535.9, "LDA": 586.7, "one-shot HSE06": 538.4, "HSE06": 537.0}, "its_own_crystal's_part_of_that_meV_per_cation": {"r²SCAN+rVV10": 94.9, "r²SCAN": 114.1, "PBEsol": 106.6, "LDA": 84.7, "one-shot HSE06": 125.9, "HSE06": 124.8}}, "r²SCAN+rVV10_stress": {"principal_strains_percent": [-4.85, -6.38], "energy_gained_by_freeing_the_lattice_meV_per_cation": 128.3}, "levels_eV": {"the_top's_vacuum_over_the_bottom's": {"r²SCAN+rVV10": 0.03, "r²SCAN": 0.03, "PBEsol": 0.03, "LDA": 0.03, "HSE06": 0.03}, "about_the_edges": "Against the vacuum beside each face. The film's own edges are its last filled and first empty levels, wherever in the film they lie. The crystal's edges are those of the bulk, placed by the mean potential at the middle layers' cations, so they leave out surface states and confinement.", "the_film's_own_edges": {"r²SCAN+rVV10": {"top": {"ionisation_energy": 7.45, "electron_affinity": 2.96}, "bottom": {"ionisation_energy": 7.42, "electron_affinity": 2.93}, "gap": 4.49}, "one-shot HSE06": {"top": {"ionisation_energy": 8.2, "electron_affinity": 2.48}, "bottom": {"ionisation_energy": 8.17, "electron_affinity": 2.45}, "gap": 5.72}, "HSE06": {"top": {"ionisation_energy": 8.16, "electron_affinity": 2.54}, "bottom": {"ionisation_energy": 8.13, "electron_affinity": 2.51}, "gap": 5.62}}, "the_crystal's_edges": {"r²SCAN+rVV10": {"top": {"ionisation_energy": 7.6, "electron_affinity": 2.78}, "bottom": {"ionisation_energy": 7.58, "electron_affinity": 2.75}, "gap": 4.82}, "one-shot HSE06": {"top": {"ionisation_energy": 8.3, "electron_affinity": 2.27}, "bottom": {"ionisation_energy": 8.27, "electron_affinity": 2.24}, "gap": 6.03}, "HSE06": {"top": {"ionisation_energy": 8.26, "electron_affinity": 2.33}, "bottom": {"ionisation_energy": 8.23, "electron_affinity": 2.3}, "gap": 5.94}}}, "r²SCAN+rVV10_structure": {"about": "Coordinations are Hoppe's effective ones, with their weighted bond lengths. An anion's charge is Bader's, with its hydrogens'. A face's anions are those down to 1.2 Å under its outer layer of cations.", "space_group_within_0.05_A": "P1", "its_cut_leaves_two_like_faces": true, "the_crystal": {"coordination": 6.7, "bond_A": 2.15, "bader_charge_e": 2.68, "anions": ["8 O on 4 cations at 2.22 Å, -1.34 e"]}, "layers_of_cations_from_the_top": {"coordination": [6.6, 7.0, 6.6], "bond_A": [2.149, 2.133, 2.147], "bader_charge_e": [2.66, 2.67, 2.66]}, "spacings_between_them_A": [3.196, 3.202], "their_changes_from_the_crystal's_percent": [8.5, 8.7], "each_face's_anions_and_any_foreign_ones_inside": {"top": ["5 O on 3 cations at 2.15 Å, -1.33 e", "3 O on 4 cations at 2.19 Å, -1.34 e"], "bottom": ["5 O on 3 cations at 2.14 Å, -1.33 e", "3 O on 4 cations at 2.19 Å, -1.35 e"]}, "cell_A": [[6.812, 0.007, 0.0], [3.411, 5.899, 0.0], [0.0, 0.0, 22.3]], "fractional_positions": {"O": "0.6430 0.2425 0.6867; 0.1187 0.2543 0.6838; 0.6516 0.7223 0.6837; 0.1286 0.7339 0.6754; 0.3125 0.9187 0.6139; 0.7653 0.9330 0.6047; 0.3296 0.3662 0.6037; 0.7965 0.3959 0.6017; 0.9749 0.5783 0.5432; 0.4383 0.5970 0.5404; 0.9941 0.0410 0.5398; 0.4562 0.0569 0.5216; 0.6411 0.2484 0.4769; 0.0975 0.2637 0.4612; 0.6598 0.6964 0.4601; 0.1255 0.7190 0.4568; 0.3018 0.9034 0.3994; 0.7676 0.9305 0.3971; 0.3301 0.3669 0.3957; 0.7856 0.3832 0.3833; 0.9661 0.5733 0.3251; 0.4417 0.5821 0.3173; 0.9801 0.0375 0.3165; 0.4598 0.0492 0.3133", "Hf": "0.4712 0.0739 0.6569; 0.9688 0.0666 0.6384; 0.8007 0.4016 0.5089; 0.3030 0.3958 0.5002; 0.6324 0.7269 0.3620; 0.1317 0.7289 0.3613", "Zr": "0.9670 0.5691 0.6398; 0.4636 0.5740 0.6391; 0.7933 0.9062 0.4983; 0.2974 0.8984 0.4934; 0.1260 0.2339 0.3615; 0.6270 0.2242 0.3416"}}, "notes_on_the_results": {"doubts": ["It may be partway to the cubic P-43m phase, whose crystal, turned and evenly strained, fits its middle better than its own does: the atoms are a root-mean-square 0.15 Å off, against 0.18."]}, "run_times": ["a crystal's r²SCAN+rVV10 relaxation in VASP, with steps from PET-MAD, 5 runs (12 to 24 atoms): 246 to 776 s each on 16 vCPUs (AMD EPYC, Intel Xeon).", "a search of the faces with the learned potential PET-MAD, 2 runs (36 atoms): 328 to 792 s each on 16 vCPUs (AMD EPYC).", "a film's r²SCAN+rVV10 relaxation in VASP, with steps from PET-MAD, 6 runs (36 atoms): 472 to 2,333 s each on 16 vCPUs (AMD EPYC, Intel Xeon).", "relaxations with the learned potential PET-MAD (36 atoms): 65 s on 8 vCPUs (AMD EPYC).", "a film's single points in VASP, in r²SCAN+rVV10, r²SCAN, PBEsol and the LDA, with Bader's charges by critic2 (36 atoms): 398 s on 16 vCPUs (AMD EPYC).", "a film's one-shot HSE06 single point in VASP, after one in r²SCAN+rVV10 (36 atoms): 526 s on 16 vCPUs (AMD EPYC).", "a film's HSE06 single point in VASP, after one in r²SCAN+rVV10 (36 atoms): 2,634 s on 32 vCPUs (Intel Xeon).", "a crystal's single points in VASP, in r²SCAN+rVV10, r²SCAN, PBEsol and the LDA, with Bader's charges by critic2 (12 atoms): 261 s on 8 vCPUs (AMD EPYC).", "a crystal's one-shot HSE06 single point in VASP, after one in r²SCAN+rVV10, 3 runs (12 atoms): 203 to 313 s each on 8 vCPUs (AMD EPYC).", "a crystal's HSE06 single point in VASP, after one in r²SCAN+rVV10, 3 runs (12 atoms): 929 to 1,879 s each on 32 vCPUs (AMD EPYC).", "a crystal's single points in VASP, in r²SCAN+rVV10, r²SCAN, PBEsol and the LDA, with Bader's charges by critic2, 2 runs (12 atoms): 192 to 322 s each on 16 vCPUs (AMD EPYC)."]}